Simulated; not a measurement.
{"formula": "RbAgZnTe2", "space_group": "Cmme", "property": "refractive index and optical absorption", "method": {"name": "r²SCAN+rVV10 by independent particles, moved to HSE06's gap, without excitons, local fields, phonons or spin–orbit coupling", "program": "dft", "known_error": "In our tests on 54 crystals with direct gaps over 1.2 eV, it missed the refractive index measured below the gap by 3% on average, while Abbe numbers were about a quarter too high, and absorption near the edge was often only half the measured."}, "notes": ["If p, d or f levels of Te form a band edge, spin–orbit coupling mixes them, which can shrink the spread between polarisations.", "The onsets share the error of HSE06's gap. In our tests on 80 compounds of Cu or Ag, HSE06 missed the measured gap by 0.35 eV on average, and was usually too narrow.", "The remaining notes are on the crystal's structure and ground state.", "r²SCAN+rVV10 puts Cu's and Ag's filled d levels too high, so such a compound's gap is typically 0.6 to 1.1 eV too narrow, and can close.", "With spin–orbit coupling a gap in r²SCAN+rVV10 is usually too narrow, so it needn't be nearer the real one than the gap without."], "values": {"refractive_index_at_long_wavelengths": 2.46, "electronic_permittivity": 6.07, "refractive_index_at_589_nm": 2.69, "refractive_index_at_589_nm_by_polarisation": {"along a": 2.72, "along b": 2.59, "along c": 2.75}, "birefringence_at_long_wavelengths": 0.11, "birefringence_at_589_nm": 0.166, "abbe_number": null, "onset_of_direct_absorption_at_1_per_μm_eV": 2.66, "onset_above_band_gap_eV": 0.27, "onset_of_direct_absorption_at_10_per_μm_eV": 3.02, "direct_absorption_at_589_nm_per_μm": 0, "efficiency_of_an_ideal_solar_cell_0.5_μm_thick_by_direct_absorption_percent": 8.3}, "structure": {"cell": {"a": 6.206, "b": 14.878, "c": 7.041}, "sites": [["Rb", "4g", 0, 0.25, 0.2462], ["Ag", "4c", 0, 0, 0], ["Zn", "4b", 0.25, 0, 0.5], ["Te", "8m", 0, 0.1101, 0.7073]], "relaxed_in": "r²SCAN+rVV10", "starting_structure": "a calculated one from the Alexandria database"}, "ground_state": {"method": "r²SCAN+rVV10", "program": "dft", "energy_above_hull_meV_per_atom": 57, "magnetic_order": "none"}, "notes_on_the_results": {"notes": ["Every transition is moved up by 0.55 eV, which makes the least direct gap 2.62 eV, as in HSE06. The band gap in HSE06 is 2.39 eV, and without phonons nothing is absorbed between the two.", "The transition across r²SCAN+rVV10's least direct gap, at Γ, is allowed: its Kane energy 2|p|²/m is 1.64 eV, as a mean over polarisations (4.9 along a, 0.00 along b and 0.00 along c).", "Some polarisation reaches 1 per μm at 2.62 eV, and at 3.06 eV all of them do, a spread of 0.44 eV. By axis, it is first reached at 2.62 eV along a, 3.06 eV along b and 2.89 eV along c.", "Up to 10 eV, the mean ε₂, smoothed by 0.1 eV, has a peak of 11 at 4.5 eV.", "The mean index rises by 0.2446 from 656 to 486 nm, for an Abbe number of 6.9, which doesn't count, since the crystal absorbs at or near those wavelengths.", "Sunlight (AM1.5G) offers 7.6 mA/cm² above the band gap of 2.39 eV, of which a film 500 nm thick on a mirror, with no reflection at its front, absorbs 4.4 by direct transitions. With only the radiative loss of a perfect absorber with that gap, a film's efficiency would be 8.3%.", "Spin–orbit coupling, which is left out, narrows the band gap by 0.14 eV, but hardly changes the least direct one."]}, "run_times": {"this_property": ["HSE06 single point with band energies (10 atoms, 36 k-points, bands at 6 k-points): 30 s on 16 vCPUs (Intel Xeon).", "r²SCAN+rVV10 single point with independent-particle optics (10 atoms, 48 k-points, 129 bands, k·p interpolation between the k-points): 94 s on 4 vCPUs (Intel Xeon).", "r²SCAN+rVV10 single point with independent-particle optics (10 atoms, 48 k-points, 1 k-point for the optics, 20 empty bands): 46 s on 4 vCPUs (Intel Xeon).", "Together these used 17 vCPU-minutes."]}}